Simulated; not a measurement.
{"formula": "C6H16AuBF4N4", "space_group": "C2/c", "property": "effective masses", "method": {"name": "r²SCAN+rVV10 without spin–orbit coupling or phonons, as the bare bands' conductivity masses, averaged over each edge's carriers at 300 K", "program": "The DFT code and BoltzTraP2 26.3.1", "known_error": "We have no test on crystals of molecules, whose masses depend strongly on the functional, and whose real carriers often hop as small polarons."}, "notes": ["A carrier's mass is the harmonic mean over directions.", "The distance to the next band is the least at one k-point, among the states within 0.1 eV of the edge.", "Spin–orbit coupling on its heavy atoms can change the masses markedly.", "Values are capped at 50 mₑ. A heavier mass is only rough, and the interpolation's noise can make it far too light.", "Coordinates of k are in the reciprocal axes of the conventional cell.", "The remaining notes are on the crystal's structure and ground state.", "In a crystal of molecules, the gap in r²SCAN+rVV10 was typically 35 to 45% narrower than by G₀W₀ in our tests.", "With spin–orbit coupling a gap in r²SCAN+rVV10 is usually too narrow, so it needn't be nearer the real one than the gap without."], "values": {"electron_mass_mₑ": 0.78, "electron_masses_by_direction_mₑ": {"along c": 0.26, "normal to the bc plane": "over 50", "along b": "over 50"}, "electron_density_of_states_mass_mₑ": 4.6, "effective_density_of_conduction_states_at_300_K_per_cm3": 2.4e+20, "conduction_bottom_at": "zone-boundary point k = (0.5, 0.5, 0)", "distance_to_the_next_conduction_band_eV": 1.68, "hole_mass_mₑ": 0.76, "hole_masses_by_direction_mₑ": {"along c": 0.25, "normal to the bc plane": "over 50", "along b": "over 50"}, "hole_density_of_states_mass_mₑ": 4.4, "effective_density_of_valence_states_at_300_K_per_cm3": 2.4e+20, "valence_top_at": "zone-boundary point k = (0.5, 0.5, 0)", "distance_to_the_next_valence_band_eV": 1.18}, "structure": {"cell": {"a": 11.79, "b": 14.308, "c": 6.654, "beta": 94.48}, "sites": [["N", "8f", 0.221, 0.0701, 0.1803], ["N", "8f", 0.2303, 0.9117, 0.1905], ["H", "8f", 0.0966, 0.1625, 0.0511], ["H", "8f", 0.0997, 0.4479, 0.2232], ["H", "8f", 0.12, 0.3385, 0.3437], ["H", "8f", 0.122, 0.1704, 0.3176], ["H", "8f", 0.134, 0.4418, 0.4877], ["H", "8f", 0.188, 0.1494, 0.6974], ["H", "8f", 0.1962, 0.4268, 0.8513], ["H", "8f", 0.2245, 0.2139, 0.1591], ["Au", "4e", 0, 0.9856, 0.25], ["B", "4e", 0, 0.6949, 0.25], ["C", "8f", 0.1495, 0.4103, 0.3427], ["C", "8f", 0.162, 0.1592, 0.1769], ["C", "8f", 0.1682, 0.011, 0.7006], ["F", "8f", 0.0571, 0.3617, 0.8974], ["F", "8f", 0.0792, 0.2489, 0.6596]], "relaxed_in": "r²SCAN+rVV10", "starting_structure": "a measured one from the Crystallography Open Database"}, "ground_state": {"method": "r²SCAN+rVV10", "program": "dft", "energy_above_hull_meV_per_atom": 152, "magnetic_order": "none"}, "notes_on_the_results": {"notes": ["Electrons, whose edge lies at the zone-boundary point k = (0.5, 0.5, 0): 0.26 mₑ along c, 270 normal to the bc plane and 770 along b, with a harmonic mean of 0.78. Their density-of-states mass, with all bands and valleys, is 4.56 mₑ. At the edge's own wavevector, the next band lies 1.94 eV higher. Among the states within 0.1 eV of the edge, that vertical distance falls to about 1.68 eV.", "Holes, whose edge lies at the zone-boundary point k = (0.5, 0.5, 0): 0.25 mₑ along c, 170 normal to the bc plane and 2800 along b, with a harmonic mean of 0.76. Their density-of-states mass, with all bands and valleys, is 4.45 mₑ. At the edge's own wavevector, the next band lies 1.28 eV lower. Among the states within 0.1 eV of the edge, that vertical distance falls to about 1.18 eV.", "The remaining notes are on the crystal's structure and ground state.", "Its volume ends 6% smaller than in the measured structure from which it began. The calculation leaves out thermal and zero-point expansion."]}, "run_times": {"this_property": ["r²SCAN+rVV10 single point with band energies, 7 runs (64 atoms, 16 k-points): from 15 s (bands at 2 k-points) to 77 s (bands at 320 k-points) on 16 vCPUs (Intel Xeon), summing to 5.0 min.", "BoltzTraP2, band interpolation and Boltzmann transport (64 atoms, 2 bands, 670 irreducible k-points): 13 s on 4 vCPUs (AMD EPYC).", "Together these used 81 vCPU-minutes."]}}